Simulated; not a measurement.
{"formula": "CaPb2SnSe4", "space_group": "P2/m", "property": "Bader charges", "method": {"name": "r²SCAN+rVV10, with Bader's analysis of the density", "program": "our DFT code", "known_error": "In our tests on over 100 crystals, our DFT code's and VASP's mean charges of an element differed by 0.01 e in the median, and by about 0.3 e at most, in perchlorates, where our DFT code's match a calculation with all the electrons."}, "notes": ["Sites are numbered by element in the order of the structure's list, and are given only where an element's atoms differ by 0.05 e or more.", "A Bader charge is not an oxidation state: in a salt it's usually smaller, and in an alloy it also counts how the atoms share the space.", "Our own script averages the atoms' charges, and gives any maximum of the density on a bond between two like atoms of a non-metal or metalloid to those atoms.", "The values leave out spin–orbit coupling.", "The remaining notes are on the crystal's structure and ground state.", "Without spin–orbit coupling, the gap in r²SCAN+rVV10 of a compound of Pb, Bi or Po can be far wider than the real one, as it is in PbTe and Bi₂Te₃.", "With spin–orbit coupling a gap in r²SCAN+rVV10 is usually too narrow, so it needn't be nearer the real one than the gap without."], "structure": {"cell": {"a": 7.42, "b": 4.27, "c": 7.425, "beta": 109.33}, "sites": [["Ca", "1a", 0, 0, 0], ["Pb", "1e", 0.5, 0.5, 0], ["Pb", "1g", 0.5, 0, 0.5], ["Sn", "1f", 0, 0.5, 0.5], ["Se", "2m", 0.2396, 0, 0.7491], ["Se", "2n", 0.2377, 0.5, 0.2437]], "relaxed_in": "r²SCAN+rVV10", "starting_structure": "a calculated one from the Alexandria database"}, "values": {"mean_charges_e": {"Ca": 1.49, "Pb": 0.95, "Sn": 0.95, "Se": -1.08}, "charges_of_unlike_sites_e": {"Pb1": 0.91, "Pb2": 0.99, "Se1": -1.03, "Se2": -1.14}, "mean_basin_volumes_Å3": {"Ca": 14.2, "Pb": 25.5, "Sn": 23.4, "Se": 33.3}}, "ground_state": {"method": "r²SCAN+rVV10", "program": "our DFT code", "energy_above_hull_meV_per_atom": 26, "magnetic_order": "none"}, "run_times": {"this_property": ["Our DFT code, r²SCAN+rVV10 single point with Bader charges (8 atoms, 168 k-points): 44 s on 4 vCPUs (Intel Xeon)."]}}